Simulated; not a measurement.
{"property": "core-level binding energies and their shifts (XPS)", "molecule": "PhEt", "molecule_name": "ethylbenzene", "structure_from": "One conformer of a single free molecule, which r²SCAN+rVV10 in our DFT code relaxed from the learned potential OrbMol's. Some such vapours are largely dimers, and some of these compounds may never have been made.", "series": ["Core levels of substituted benzenes, as free molecules, changing the substituent"], "definition": "A binding energy is the energy that takes one electron out of that atom's core shell, with the other electrons relaxed and the nuclei held, as in the main line of an X-ray photoelectron spectrum (XPS). It counts from the vacuum level. A shift is this line less the other, so that a positive one is a higher binding energy. Its initial-state part is the change in the depth of the shell's Kohn–Sham level without a hole, and its final-state part is the rest, which is negative where the hole is better screened. Satellites, multiplets and vibrations are left out.", "method": "Plane-wave PAW DFT in VASP 6.6.1, in r²SCAN, HSE06, RPBE and PBEsol, all on that one structure, with a cutoff of 450 eV, real-space projectors, Gaussian smearing of 0.05 eV and a cube 18 Å wide, with the Coulomb kernel cut off. The PAW files are C and H. Each energy is the difference of two self-consistent total energies, with and without the hole (ΔSCF). The hole is spherical and has no spin, and the rest of the core is frozen. The runs have no spin. The electron leaves the molecule. With a hole the bands' fillings are held, with few or no empty bands, so VASP's warnings of too few bands and of their order are expected. The energy is minimised until a step gains under 3 meV, or for at most 40 steps (twice, if those still gain over 30), in PBEsol from the ground state's orbitals, and then in each other functional from the last one's. That aims at the state which grows out of the ground state, though where the hole pulls an empty level down, electrons can drift into it. Charges are Bader's, from critic2, and count the hole's own. They're only a rough guide to a shift, since a hole makes its atom's basin swell, and the border between two atoms of one element moves easily.", "scale": "The calculation gives only differences, so each functional is made to match one measured line of each element, which no shift depends on: C 1s at 290.84 eV in CH4 gas (as given by Wang and Chong, 2025).", "known_errors": "Our lab check was on free molecules. r²SCAN missed 90 measured shifts between two gases or two atoms of one by 0.14 eV on average, or 7% of their mean size (HSE06 by 0.16 eV, RPBE by 0.21 eV and PBEsol by 0.17 eV), and by 0.8 at most, and had the right sign in 86 of the 86 of 0.2 eV or more. That met our own marks. On the molecules by which we chose the PAW files, r²SCAN's shifts differed on average from those of all-electron PySCF, whose whole core relaxes, by 0.05 eV for C (1%; 10 molecules; 0.03 eV in the final-state part alone). A line also depends on its structure: bonds 0.02 Å shorter moved one molecule's Hf 4f by 0.22 eV.", "lines": [{"line": "C 1s", "atom": "C1", "which_is": "C bonded to 3 H and C", "atoms_like_it_with_itself": 1, "bond_lengths_ang": {"H": [1.09, 1.09, 1.09], "C": [1.53]}, "binding_energy_eV": {"r²SCAN": 290.45, "HSE06": 290.46, "RPBE": 290.4, "PBEsol": 290.48}, "shifts": [{"from": "free CH4's C bonded to 4 H", "eV": {"r²SCAN": -0.39, "HSE06": -0.38, "RPBE": -0.44, "PBEsol": -0.36}, "initial-state_part_in_r²SCAN_eV": 0.35, "final-state_part_in_r²SCAN_eV": -0.74}], "in_r²SCAN": {"bader_charge_without_and_with_the_hole_e": [0.06, -1.1]}}, {"line": "C 1s", "atom": "C2", "which_is": "C bonded to 2 H and 2 C", "atoms_like_it_with_itself": 1, "bond_lengths_ang": {"H": [1.09, 1.09], "C": [1.5, 1.53]}, "binding_energy_eV": {"r²SCAN": 290.6, "HSE06": 290.63, "RPBE": 290.54, "PBEsol": 290.66}, "shifts": [{"from": "free CH4's C bonded to 4 H", "eV": {"r²SCAN": -0.24, "HSE06": -0.21, "RPBE": -0.3, "PBEsol": -0.18}, "initial-state_part_in_r²SCAN_eV": 0.67, "final-state_part_in_r²SCAN_eV": -0.91}], "in_r²SCAN": {"bader_charge_without_and_with_the_hole_e": [0.11, -1.07]}}, {"line": "C 1s", "atom": "C3", "which_is": "C bonded to 3 C", "atoms_like_it_with_itself": 1, "bond_lengths_ang": {"C": [1.39, 1.39, 1.5]}, "binding_energy_eV": {"r²SCAN": 290.2, "HSE06": 290.26, "RPBE": 290.11, "PBEsol": 290.33}, "shifts": [{"from": "free CH4's C bonded to 4 H", "eV": {"r²SCAN": -0.64, "HSE06": -0.58, "RPBE": -0.73, "PBEsol": -0.51}, "initial-state_part_in_r²SCAN_eV": 0.85, "final-state_part_in_r²SCAN_eV": -1.49}], "in_r²SCAN": {"bader_charge_without_and_with_the_hole_e": [-0.01, -1.22]}}, {"line": "C 1s", "atom": "C4", "which_is": "C bonded to H and 2 C", "atoms_like_it_with_itself": 2, "bond_lengths_ang": {"H": [1.09], "C": [1.39, 1.39]}, "binding_energy_eV": {"r²SCAN": 289.99, "HSE06": 290.03, "RPBE": 289.9, "PBEsol": 290.08}, "shifts": [{"from": "free CH4's C bonded to 4 H", "eV": {"r²SCAN": -0.85, "HSE06": -0.81, "RPBE": -0.94, "PBEsol": -0.76}, "initial-state_part_in_r²SCAN_eV": 0.59, "final-state_part_in_r²SCAN_eV": -1.44}], "in_r²SCAN": {"bader_charge_without_and_with_the_hole_e": [0.0, -1.23]}}, {"line": "C 1s", "atom": "C5", "which_is": "C bonded to H and 2 C", "atoms_like_it_with_itself": 2, "bond_lengths_ang": {"H": [1.08], "C": [1.39, 1.39]}, "binding_energy_eV": {"r²SCAN": 290.11, "HSE06": 290.16, "RPBE": 290.01, "PBEsol": 290.19}, "shifts": [{"from": "free CH4's C bonded to 4 H", "eV": {"r²SCAN": -0.73, "HSE06": -0.68, "RPBE": -0.83, "PBEsol": -0.65}, "initial-state_part_in_r²SCAN_eV": 0.65, "final-state_part_in_r²SCAN_eV": -1.38}], "in_r²SCAN": {"bader_charge_without_and_with_the_hole_e": [-0.04, -1.22]}}, {"line": "C 1s", "atom": "C6", "which_is": "C bonded to H and 2 C", "atoms_like_it_with_itself": 1, "bond_lengths_ang": {"H": [1.08], "C": [1.39, 1.39]}, "binding_energy_eV": {"r²SCAN": 290.02, "HSE06": 290.07, "RPBE": 289.93, "PBEsol": 290.11}, "shifts": [{"from": "free CH4's C bonded to 4 H", "eV": {"r²SCAN": -0.82, "HSE06": -0.77, "RPBE": -0.91, "PBEsol": -0.73}, "initial-state_part_in_r²SCAN_eV": 0.6, "final-state_part_in_r²SCAN_eV": -1.42}], "in_r²SCAN": {"bader_charge_without_and_with_the_hole_e": [-0.02, -1.25]}}], "agreement_of_the_functionals": {"shifts_whose_sign_they_agree_on": 6, "shifts_whose_sign_they_disagree_on": 0, "their_mean_span": "0.16 eV, or 26% of the shifts' mean size"}, "structure": {"about": "In Å. The atoms with lines are numbered.", "atoms": ["C1 0.00 0.00 0.00", "C2 0.30 0.76 1.29", "C3 1.77 1.06 1.44", "C4 2.62 0.15 2.07", "C5 3.99 0.40 2.16", "C6 4.52 1.56 1.62", "C 2.32 2.22 0.90", "C 3.68 2.47 0.99", "H -1.07 -0.21 -0.09", "H 0.31 0.58 -0.87", "H 0.54 -0.95 -0.02", "H -0.26 1.70 1.31", "H -0.04 0.17 2.15", "H 1.67 2.94 0.41", "H 4.09 3.39 0.58", "H 5.58 1.76 1.70", "H 4.63 -0.32 2.66", "H 2.21 -0.76 2.50"]}, "run_times": ["the ground state of a molecule in VASP, in PBEsol and then RPBE and then r²SCAN and then HSE06 (18 atoms): 206 s on 16 vCPUs (Intel Xeon).", "a core hole of a molecule in VASP, in PBEsol and then RPBE and then r²SCAN and then HSE06, 6 runs (18 atoms): 196 to 415 s each on 16 vCPUs (AMD EPYC)."]}